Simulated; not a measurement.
{"property": "migration barrier of a dopant or an impurity", "host": "GaP", "host_structure": "zinc-blende", "guest": "Al", "defect": "interstitial Al", "charge": 3, "unpaired_electrons": 0, "choice_of_charge": "A rough first look in r²SCAN tried the charges +3 and +1. This one was taken as the lowest of those over part of the gap. It needn't be the stable one at a given Fermi level.", "definition": "The highest point of the lowest path that was found on which the guest can travel without end in at least one direction, counted from the defect's lowest form (a form is a relaxed local minimum), at a fixed charge and spin. As for diffusion in equilibrium, the path needn't pass through that form, though a guest that starts there has to get out of it first. The guest may take a host atom's site while that atom stays beside it (within 3.3 Å for the lowest form, unless the path has a lower one, and about 4.7 Å on the way, or 0.3 Å more in the larger cell). It leaves out the energy to form the defect, and any trapping at others.", "method": "Plane-wave PAW DFT in our DFT code, on the host's r²SCAN lattice, with the supercell fixed and all atoms free. Forms were relaxed from many starts and joined by climbing-image elastic bands, in r²SCAN at 420 eV, in 64 sites with 2×2×2 k-points. The search then went on from its low forms and hops in 216 sites with one mean-value k-point. In all it took 56 relaxations and 29 bands in r²SCAN. r²SCAN's barrier is from single points on the deciding structures, at 520 eV with 2×2×2 k-points. HSE06's adds to each of those the change from r²SCAN to HSE06 in the 64-site cell, where both relaxed the forms and the bands. HSE06 had no search of its own. The barrier has no spin polarisation. Single points at 420 eV, with the searches' k-points, then tested the lowest form and the highest saddle against r²SCAN's triplet and, if that lay under 2.5 eV above, against a start with opposite spins. Warnings about magnetism can come from those. A charged cell has a uniform background, and no correction, which would nearly cancel in a barrier. There is no zero-point, thermal, spin–orbit or added dispersion term.", "known_errors": "Against measured barriers of interstitials, r²SCAN missed 13 in covalent semiconductors, mostly silicon, by 0.11 eV on average (at worst 0.75 too low); 5 of H, Li and He in TiO₂, SnO₂ and In₂O₃ by 0.42 eV on average (at worst 1.15 too low); and 10 loosely measured ones, most in nitrides, by 0.43 eV on average (at worst 1.15 too low). HSE06 did about as well. None was of a halogen or in HfO₂, ZrO₂ or Al₂O₃, and a measured barrier can include trapping or be along a harder direction. The search can miss a lower form or path. A second one, with other random starts and twice the effort, moved 3 of 97 barriers by over 0.1 eV. VASP, on the same structures, came within 0.02 eV of 18 r²SCAN barriers of closed-shell defects in hosts with a gap, on average, and 0.11 at worst.", "migration_barrier_eV": {"r2SCAN": 1.18, "HSE06": 1.21}, "r2SCAN_barrier_is_for_travel": "in all three dimensions", "directions": {"about": "These are r²SCAN's as relaxed, and those by extent count from form A. Directions and planes are in the conventional cell, and stand for their equivalents, which together may span more dimensions than one path does. All but the lowest had a lighter search, and so are upper bounds.", "r2SCAN_barriers_by_extent_of_travel_eV": {"in all three dimensions": 1.18}}, "path": {"about": "Structures and energies here are r²SCAN's as relaxed, before the final single points, and energies count from form A. A letter stands for all of a form's copies by symmetry, and a hop may be taken either way. Up to five of the lowest forms are listed, with those on the path. Other atoms than those named may lie well off their sites.", "forms": {"A": {"r2SCAN_energy_eV": 0.0, "is": "Al between the sites. Nearest to the guest are 4 P at 2.36 Å and 6 Ga at 2.89 Å."}, "B": {"r2SCAN_energy_eV": 0.56, "is": "Al on a site of Ga, with a displaced Ga atom 2.9 Å from it. Nearest to the guest are 4 P at 2.33 to 2.44 Å and 1 Ga at 2.88 Å."}, "C": {"r2SCAN_energy_eV": 0.95, "is": "Al between the sites. Nearest to the guest are 4 Ga at 2.59 to 2.60 Å and 6 P at 2.68 to 2.70 Å."}, "D": {"r2SCAN_energy_eV": 1.48, "is": "Al on a site of Ga, with a displaced Ga atom 2.6 Å from it. Nearest to the guest are 4 P at 2.27 to 2.43 Å and 1 Ga at 2.57 Å."}}, "hops": [{"hop": 1, "between": ["C", "A"], "largest_moves": "Al by 2.4 Å", "r2SCAN_energies_along_it_eV": [0.95, 1.04, 1.18, 0.95, 0.32, 0.0], "is_the_highest": true}], "a_sequence_of_hops_that_repeats": [1, 1], "at_the_highest_saddle": "Nearest to the guest are 3 P at 2.35 Å and 3 Ga at 2.56 Å."}, "r2SCAN_as_relaxed_by_sites_in_the_supercell_eV": {"64": 1.14, "216": 1.18, "64, for the larger cell's form and saddle": 1.14}, "structures": {"about": "The cells are the host's r²SCAN ones. The atoms are those within 4.5 Å of the guest, in Å from it, as r²SCAN relaxed them. The saddle needn't lie beside the lowest form.", "space_group": "F-43m (216)", "conventional_cell_ang": [[5.451, 0.0, 0.0], [0.0, 5.451, 0.0], [0.0, 0.0, 5.451]], "supercell_ang": [[0.0, -16.353, 0.0], [-16.353, 0.0, 0.0], [0.0, 0.0, -16.353]], "lowest_form": ["Al 0.00 0.00 0.00", "P 1.36 1.37 1.36", "P -1.36 -1.36 1.36", "P 1.36 -1.36 -1.37", "P -1.37 1.37 -1.37", "Ga 2.89 0.00 0.00", "Ga 0.00 0.00 2.89", "Ga 0.00 -2.89 0.00", "Ga -2.89 0.00 0.00", "Ga 0.00 0.00 -2.89", "Ga 0.00 2.89 0.00"], "highest_saddle": ["Al 0.00 0.00 0.00", "P -0.50 -0.50 2.24", "P 2.24 -0.50 -0.50", "P -0.50 2.24 -0.50", "Ga -2.17 0.96 0.96", "Ga 0.96 0.96 -2.17", "Ga 0.96 -2.17 0.96", "Ga -1.86 -1.86 -1.86", "P -0.50 -3.26 -0.50", "P -0.50 -0.50 -3.26", "P -3.26 -0.50 -0.50", "Ga 0.91 3.62 0.91", "Ga 0.91 0.91 3.62", "Ga 3.62 0.91 0.91", "P 2.25 2.25 2.25"]}, "warnings_in_any_run_including_those_set_aside": {"cutoff_below_recommended": "The cutoff of 420 eV is below the recommended 500 eV.", "neb_end_point": "The first end point is at least 0.896 eV higher than another geometry on the same side of the energy maximum, so the barrier from this end point is underestimated.", "lost_moment": "An atom or the cell lost its initial magnetic moment."}, "run_times": ["a first look at one charge, with several r²SCAN relaxations side by side, in our DFT code (65 atoms): 331 s on 16 vCPUs (AMD EPYC).", "a stretch of the search, which is many r²SCAN relaxations and elastic bands, in our DFT code, 3 runs (65 to 217 atoms): 829 to 6,275 s each on 16 vCPUs (AMD EPYC).", "r²SCAN single point, in our DFT code, 2 runs (65 atoms): 42 to 43 s each on 16 vCPUs (AMD EPYC).", "r²SCAN single point, at the higher cutoff and on the finer mesh, in our DFT code, 2 runs (217 atoms): 202 to 324 s each on 16 vCPUs (AMD EPYC).", "relaxations in r²SCAN and then in HSE06, in our DFT code (65 atoms): 129 s on 16 vCPUs (AMD EPYC).", "elastic bands in r²SCAN and then in HSE06, with their ends' relaxations, in our DFT code (65 atoms): 583 s on 16 vCPUs (AMD EPYC).", "HSE06 single point, in our DFT code (65 atoms): 123 s on 16 vCPUs (AMD EPYC).", "r²SCAN single points that test a closed shell against spin-polarised states, in our DFT code (217 atoms): 687 s on 16 vCPUs (AMD EPYC).", "r²SCAN and HSE06 single points that test a closed shell against spin-polarised states, in our DFT code, 2 runs (65 atoms): 769 to 889 s each on 16 vCPUs (AMD EPYC)."]}